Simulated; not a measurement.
{"formula": "Hf(O2)(SO4)", "space_group": "Pnma", "property": "orbital make-up of the electronic states", "method": {"name": "r²SCAN, with Löwdin's projections of the states", "program": "our DFT code", "known_error": "In our tests on 61 crystals, our DFT code and VASP agreed within 0.05 eV on a centre and 1 point on a share nine times in ten, but another choice of orbitals often changes a share by 10 to 60% of itself, and typically moves a centre by 0.1 eV, or by 0.3 for an early metal's d and 0.7 for a metal's p."}, "notes": ["Our DFT code projects the states on free atoms' orbitals, made orthogonal by Löwdin's method, and our own script averages over energy, so counts and shares are approximate.", "A shell's centre is the mean energy of the middle 80% of its filled states, over all its element's atoms, and its marks are the means around their 10% and 90% points. Its count includes its share of the bonds, so a formally empty shell has one too.", "What a shell has below the lowest energy that is counted, as in the 2s bands of N, O and F, is left out, so its count can be short.", "Energies are from the valence-band top, and states are counted down to −12 eV. A shell may have gaps between its marks, so its centre is a mean and needn't be a level. Weight in a distant band can pull a mark far out, and the centre too.", "The shares of the highest filled and the lowest empty state are means over any states that are degenerate with them. Those within 0.3 eV can differ, since a flatter band nearby can outweigh that state.", "The rest of the states lies in shells that aren't named, such as most elements' outer s, or in no orbital, as between the atoms. Most metals' empty p shells aren't projected on, so their neighbours' counts and shares take in part of that weight.", "These states are calculated without spin–orbit coupling, which would split Hf 5d.", "The remaining notes are on the crystal's structure and ground state.", "The gap in r²SCAN is typically 20 to 30% too narrow, by our tests."], "structure": {"cell": {"a": 11.32, "b": 5.641, "c": 6.813}, "sites": [["Hf", "4c", 0.0703, 0.25, 0.1654], ["S", "4c", 0.3559, 0.25, 0.9545], ["O", "4c", 0.2523, 0.25, 0.0827], ["O", "4c", 0.4635, 0.25, 0.0749], ["O", "8d", 0.0539, 0.0006, 0.9348], ["O", "8d", 0.1472, 0.5373, 0.3304]], "relaxed_in": "r²SCAN", "starting_structure": "a calculated one from the Materials Project"}, "values": {"filled_shells": {"Hf 5d": {"electrons_per_atom": 1.6, "centre_eV": -5.51, "lower_mark_eV": -9.2, "upper_mark_eV": -2.7}, "S 3p": {"electrons_per_atom": 1.2, "centre_eV": -8.01, "lower_mark_eV": -8.9, "upper_mark_eV": -4.6}, "O 2p": {"electrons_per_atom": 4.7, "centre_eV": -4.41, "lower_mark_eV": -8.3, "upper_mark_eV": -1.6}}, "shares_within_0.3_eV_of_the_valence_band_top_percent": {"O 2p": 99, "Hf 5d": 1, "the rest": 1}, "shares_within_0.3_eV_of_the_conduction_band_bottom_percent": {"O 2p": 48, "Hf 5d": 42, "S 3p": 2, "the rest": 8}, "shares_of_the_highest_filled_state_percent": {"O 2p": 100}, "shares_of_the_lowest_empty_state_percent": {"Hf 5d": 86, "O 2p": 5, "S 3p": 4, "the rest": 4}}, "ground_state": {"method": "r²SCAN", "program": "our DFT code", "energy_above_hull_meV_per_atom": 98, "magnetic_order": "none"}, "run_times": {"this_property": ["Our DFT code, r²SCAN single point with density of states (32 atoms, 60 k-points, 400-point k-mesh for the density of states): 73 s on 16 vCPUs (Intel Xeon)."]}}